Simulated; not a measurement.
{"formula": "K2ZnO2", "space_group": "Ibam", "property": "relaxed structure and formation energy", "method": {"name": "r²SCAN", "program": "dft", "known_error": "On oxides and halides in our tests, it missed measured formation enthalpies by 0.07 eV per atom and volumes by 1% on average. Its competing phases and elements may have used one too. Put on one zero, their energies agreed within 0.13 meV per atom in nine of ten, but about one magnetic run in fifty ended in another state."}, "notes": ["A learned potential took the relaxation's first steps, and DFT finished it. No distortion of lower symmetry was looked for, except any that an order of spins or orbitals brings, so the crystal may be unstable against one.", "The hull is built from a list of measured and predicted phases of these elements, in the same method. Most of those were relaxed by a learned potential and then loosely by DFT, which in a few left the potential's cell as it was.", "The formation energy is relative to bcc K, hcp Zn and O₂ molecules.", "The gap in r²SCAN is typically 20 to 30% too narrow, by our tests."], "structure": {"cell": {"a": 5.952, "b": 10.438, "c": 5.373}, "sites": [["K", "8j", 0.1372, 0.3475, 0], ["Zn", "4a", 0, 0, 0.25], ["O", "8j", 0.1854, 0.0957, 0]], "relaxed_in": "r²SCAN", "before_relaxation": {"source": "a calculated one from the Materials Project", "space_group": "Ibam", "cell": {"a": 5.976, "b": 10.434, "c": 5.381}, "sites": [["K", "8j", 0.1362, 0.3478, 0], ["Zn", "4a", 0, 0, 0.25], ["O", "8j", 0.1862, 0.0957, 0]]}}, "values": {"formation_energy_eV_per_atom": -1.481, "energy_above_hull_meV_per_atom": 0, "cohesive_energy_eV_per_atom": 3.25, "band_gap_eV": 2.67, "gap_is_direct": true, "least_direct_gap_eV": 2.67, "density_g_per_cm3": 3.49, "volume_Å3_per_atom": 16.69, "magnetic_order": "none", "dimensions_of_bonding": 3, "is_polar": false, "nearest_neighbours_Å": {"Zn–O": 2.01, "K–O": 2.64}, "neighbours": {"K": "5 O at 2.64 to 2.95 Å [distorted KO₅ square pyramid; 1 more O at 3.32 Å]", "Zn": "4 O at 2.01 Å and 2 Zn at 2.69 Å [ZnO₄ tetrahedron, angles 96 to 120°]", "O": "2 Zn at 2.01 Å (84° apart) and 5 K at 2.64 to 2.95 Å"}, "shortest_distances_of_other_pairs_Å": {"K–Zn": 3.0, "K–K": 3.14}, "lowest_mixture_of_other_formulas": [{"formula": "K4ZnO3", "space_group": "P-1", "share_of_atoms": 0.533, "formation_energy_eV_per_atom": -1.388, "structure_is_from": "the Materials Project"}, {"formula": "K2Zn2O3", "space_group": "P2_1/c", "share_of_atoms": 0.467, "formation_energy_eV_per_atom": -1.548, "structure_is_from": "the Materials Project"}], "energy_above_that_mixture_meV_per_atom": -18}, "measured": ["Measured: density 3.36 g/cm³ (orthorhombic).", "Measured: density 3.45 g/cm³ (single crystal, X-ray density)."], "notes_on_the_results": {"notes": ["Through its 4 O, Zn shares edges with 2 Zn. That count leaves out K.", "Another structure of this formula, one built by analogy with a form of K₂CdO₂, in space group Pbcn, is level with the crystal, and has nearly the same volume.", "The relaxed crystal is itself among the listed phases, one from the Materials Project, and the Materials Project or the COD lists a sample in its space group.", "No moments survive from a start with parallel spins.", "The band gap is direct, at Γ."]}, "run_times": {"relaxation_and_ground_state": ["r²SCAN single point, 2 runs (10 atoms): 10 s (72 k-points, spin-polarised) and 17 s (240 k-points) on 4 vCPUs (Intel Xeon Platinum 8488C).", "r²SCAN relaxation (10 atoms, 72 k-points, 5 steps): 8 s on 4 vCPUs (Intel Xeon Platinum 8488C).", "r²SCAN single point with band energies, 2 runs (10 atoms, 72 k-points): 6 s (bands at 4 k-points) and 10 s (bands at 76 k-points) on 4 vCPUs (Intel Xeon 6975P-C).", "Together these used 3.4 vCPU-minutes."]}}